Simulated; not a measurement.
{"formula": "LaAgOS", "space_group": "P4/nmm", "property": "band gap", "method": {"name": "HSE06, without phonons or spin–orbit coupling, but for the values that name the coupling", "program": "dft", "known_error": "In our tests on 80 compounds of Cu or Ag, HSE06 missed the measured gap by 0.35 eV on average, and was usually too narrow."}, "values": {"band_gap_eV": 2.38, "gap_type": "direct", "valence_top_at": "Γ", "conduction_bottom_at": "Γ", "least_direct_gap_eV": 2.38, "band_gap_with_spin_orbit_eV": 2.37}, "structure": {"origin_choice": 2, "cell": {"a": 4.069, "c": 9.099}, "sites": [["Ag", "2a", 0.75, 0.25, 0], ["La", "2c", 0.25, 0.25, 0.3646], ["O", "2b", 0.75, 0.25, 0.5], ["S", "2c", 0.25, 0.25, 0.8081]], "relaxed_in": "r²SCAN", "starting_structure": "a measured one from the Crystallography Open Database"}, "ground_state": {"method": "r²SCAN", "program": "dft", "energy_above_hull_meV_per_atom": 0, "band_gap_eV": 1.77, "magnetic_order": "none"}, "notes_on_the_results": {"notes": ["The gap with spin–orbit coupling is HSE06's, less the 0.01 eV that the coupling takes from the gap in r²SCAN on this structure."]}, "run_times": {"this_property": ["HSE06 single point (8 atoms, 64 k-points): 20 s on 16 vCPUs (AMD EPYC).", "r²SCAN+SOC single point with band energies (8 atoms, 64 k-points, with a search for the band edges): 34 s on 16 vCPUs (AMD EPYC).", "Together these used 14 vCPU-minutes.", "Of these, the runs added for a study of the band edges with spin–orbit coupling used 9.1 vCPU-minutes."]}}